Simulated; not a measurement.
{"property": "capture of carriers at a defect's level", "host": "rock-salt MgO", "formula": "MgO", "space_group": "Fm-3m", "defect": "P on a site of O", "symbol": "P_O", "level": "(+4/+3)", "series": ["Capture at the levels of P_O in rock-salt MgO", "Capture at the (+4/+3) level of P_O in rock-salt MgO, alone and with a neighbouring defect", "Capture at the (+4/+3) level of defects on a site of O in rock-salt MgO", "Capture at the (+4/+3) level of P on an anion's site, in several hosts"], "method": "Every value is calculated by DFT, and not measured, in our plane-wave PAW DFT code. Each is under its method's name: the screened hybrid HSE06; DD-r²SCAN, which is r²SCAN with a share of 1/ε∞ = 0.333 of unscreened exact exchange; the middle-range hybrid HISS; or plain r²SCAN, whose gap is too narrow. The cell has 160 sites, on r²SCAN's lattice, with one mean-value k-point and smooth cutoffs centred on 510 eV (HSE06 and HISS) and 540 eV (DD-r²SCAN and r²SCAN). Each charge's start came from a search of many sites, shapes and spins in r²SCAN and HSE06. HSE06 relaxed those starts. To find two states that a downhill path joins, one charge's structure is then given the other charge and relaxed. Each method relaxed both states at those spins, and followed each along the line through the minima, with closed shells kept unpolarised. Lower electronic states were searched for at both minima's structures, and not at the other points. The points take a looser SCF tolerance than the default, which moved a test's energy by under 0.2 meV. Where the carrier leaves its orbital on the defect, the difference of the two curves is extended as a straight line. Levels have Kumagai and Oba's correction (Phys. Rev. B 89, 195205), and count from that method's own band edges. The ions beyond the cell are added, as a second vibration that a point charge displaces, to the relaxation energies, Huang–Rhys factors, light, barriers and cross-sections. Cross-sections follow Alkauskas, Yan and Van de Walle (Phys. Rev. B 90, 075202), on each method's anharmonic curves. All take HSE06's electron–phonon coupling with the bands within 26 meV of the edge, uncorrected for the cell's charge, and a point charge's Sommerfeld factor at HSE06's harmonic mean mass. That analysis is by our own code. There is no spin–orbit coupling, dispersion term, vibrational entropy or narrowing of the gap by vibrations.", "lab_check": {"result": "This kind missed most of the marks that were set before it was compared with measurements. Only its levels passed. The figures are HSE06's, mostly for Si, Ge and GaN, and no gate oxide or silicon nitride was checked.", "levels": "Passed in HSE06 and DD-r²SCAN, and missed in the other two. 55 of 57 were found, and missed by 0.13 eV on average (10% of the gap), and by up to 0.67. DD-r²SCAN's missed by 0.13, HISS's by 0.18 and r²SCAN's by 0.28. Differences within a host missed by 0.14 eV, which is 90% of their mean size, though those over 0.2 eV had the right sign in 93% of pairs. The only three in oxides (Ga₂O₃ and ZnO) were all about 0.4 eV too shallow (34 to 71% of their depth). HSE06's gaps of GaN and AlN are 8% too narrow, and the other hybrids' 5 to 16% too wide. Oxides' gaps may be further off.", "relaxation_energies": "Missed. 20 were too large by 0.17 eV on average (53% of the measured mean), as an offset and not a factor, and the other hybrids' were larger still. In GaN about 0.07 eV of that comes from how the measured ones are defined. Changes within a host were good to 28%, and those over 0.1 eV had the right sign in 96% of pairs. Ten phonon energies were 37% too low, largely as they leave out the ions beyond the cell.", "light": "Missed. All 16 energies were too low, by 0.45 eV on average (17%; DD-r²SCAN's missed by 12% and HISS's by 11%) and by up to 1.3 in ZnO, though changes over 0.2 eV within a host all had the right sign. Ten widths in GaN were within 11% on average, but their order was unreliable.", "cross_sections": "Missed badly. 30 of 44 got a value. The 16 that release under three times their relaxation energy were off by a median factor of 10, and by up to 10⁵. The other 14 were off by a median factor of about 6,000, and by up to 10¹⁰ or more, nearly all too low, as were all 7 at attractive centres.", "barriers": "Missed. The cross-sections' own had a value for only 11, which missed by 0.02 eV on average, or as much as their size. Of the 16 classical barriers on the curves, 8 were under 0.1 eV, and the rest were 0.12 to 2.3 eV. So a high barrier or a small cross-section here doesn't show that the real capture is slow."}, "known_error": "A random sample, of 69 levels of 25 defects, was repeated in HSE06 in a cell about twice as large, at one k-point. In gaps over 2 eV the levels moved by 0.3% of the gap on average, the relaxation energies by 1.5% of their mean and the barriers by 5% of theirs. In narrower gaps those were 1.3%, 7% and 27%, the last mostly in a few cases. Cross-sections typically moved under twofold, but at worst by over 10⁵ (in Ge). By the later, fuller set of those repeats, about one in nine distances between the minima, and one in seven Huang–Rhys factors, moved by 10% or more. Searching 26 crossings in all coordinates changed their barriers by about 20% of their mean, and lowered 5 by over 0.1 eV. In a small cell, VASP's HSE06 repeated 172 sums of the two relaxation energies to 0.3% of their mean in the wider gaps, and to 0.5% in the narrower. In one more it ended in another electronic state, and was 55% higher. A barrier that rests on an extended curve is rough. Searching 47 defects again, with three times the random moves, found a state that was over 0.1 eV lower at 5 of their 154 stable charges (3%), all in oxides.", "definitions": "Q is the mass-weighted distance along the straight line from the higher charge's minimum (x = 0) to the lower's (x = 1). A charge's relaxation energy is its energy at the other's structure above its own minimum. Its phonon energy is from the cell's curvature along Q about that minimum, and its Huang–Rhys factor counts the phonons in its relaxation. A barrier on the curves is the least classical energy at which the two states meet, with the carrier at its band's edge. Tunnelling or a crossing off the line can make a real activation energy far lower, and a repulsive centre's field adds to it. Marcus's is (released − λ)²/4λ, for the mean relaxation energy λ, where the two are within twofold. A capture is inverted if it releases more than the final charge's relaxation energy. Light's energies are vertical ones, between the level and that band's edge. They're given where they lie in the gap and both charges keep the carrier on the defect, and don't show that it glows. A width is at half height, for a Gaussian. It takes one vibration along the line for all those in the cell, and so is narrower than they would give wherever soft and stiff ones both take part. A cross-section is for direct capture by many phonons alone, into one final structure, and is the coefficient over √(3kT/m), with the density-of-states mass. It leaves out capture through excited or hydrogen-like states, other vibrations, Auger capture and light, so a real one can be far larger. The carrier is taken to be in its band, though many oxides trap holes by themselves. A host's atom between the sites, with an empty site beside it, has sometimes just swung aside by about 1 Å, with its bonds whole. A small v is a vacancy.", "notes_with_values_in_HSE06_unless_they_name_another_method": ["Some of these results are doubtful; see the notes after them."], "band_gap_eV": {"HSE06": 6.54, "DD-r²SCAN": 8.62, "HISS": 7.81, "r²SCAN": 5.69}, "level_above_valence_band_eV": {"HSE06": 1.24, "DD-r²SCAN": 2.37, "HISS": 1.83, "r²SCAN": 0.51}, "distance_between_the_minima_u½Å": {"HSE06": 1.44, "DD-r²SCAN": 1.44, "HISS": 1.45, "r²SCAN": 1.42}, "longest_move_of_an_atom_Å": {"HSE06": 0.15, "DD-r²SCAN": 0.15, "HISS": 0.15, "r²SCAN": 0.14}, "part_of_each_relaxation_energy_from_ions_beyond_the_cell_eV": 0.42, "states": [{"charge": 4, "net_spin_μB": 1, "structure_in_HSE06": "One Mg lies between the sites, with 4 O at 1.86 to 2.18 Å, 1 P at 2.30 Å and 3 Mg at 2.37 to 2.38 Å. One P lies between the sites, with 2 O at 1.59 Å and 3 Mg at 2.30 to 2.49 Å. A 6-fold site of Mg is empty, 1.26 Å from the Mg and 1.04 Å from the P. A 6-fold site of O is empty, 3.00 Å from the Mg and 1.60 Å from the P. The two empty sites are 2.10 Å apart. Those two atoms are 2.30 Å apart.", "relaxation_energy_eV": {"HSE06": 1.22, "DD-r²SCAN": 1.3, "HISS": 1.31, "r²SCAN": 1.15}, "phonon_energy_meV": {"HSE06": 58, "DD-r²SCAN": 60, "HISS": 60, "r²SCAN": 57}, "Huang_Rhys_factor": {"HSE06": 19.0, "DD-r²SCAN": 19.0, "HISS": 19.0, "r²SCAN": 18.0}}, {"charge": 3, "net_spin_μB": 0, "structure_in_HSE06": "One Mg lies between the sites, with 4 O at 1.87 to 2.27 Å, 1 P at 2.21 Å and 3 Mg at 2.38 to 2.39 Å. One P lies between the sites, with 2 O at 1.68 Å and 3 Mg at 2.21 to 2.44 Å. A 6-fold site of Mg is empty, 1.21 Å from the Mg and 1.01 Å from the P. A 6-fold site of O is empty, 2.96 Å from the Mg and 1.52 Å from the P. The two empty sites are 2.10 Å apart. Those two atoms are 2.21 Å apart.", "relaxation_energy_eV": {"HSE06": 1.3, "DD-r²SCAN": 1.37, "HISS": 1.38, "r²SCAN": 1.26}, "phonon_energy_meV": {"HSE06": 59, "DD-r²SCAN": 61, "HISS": 61, "r²SCAN": 58}, "Huang_Rhys_factor": {"HSE06": 20.0, "DD-r²SCAN": 20.0, "HISS": 20.0, "r²SCAN": 19.0}}], "electron_capture": {"reaction": "P_O(+4) + e⁻ → P_O(+3)", "centre": "attractive", "energy_released_eV": {"HSE06": 5.3, "DD-r²SCAN": 6.25, "HISS": 5.98, "r²SCAN": 5.19}, "barrier_on_the_curves_eV": {"HSE06": "over 2.5", "DD-r²SCAN": "over 2.5", "HISS": "over 2.5", "r²SCAN": "over 2.5"}, "Marcus's_barrier_eV": {"HSE06": "over 2.5", "DD-r²SCAN": "over 2.5", "HISS": "over 2.5", "r²SCAN": "over 2.5"}, "emitted_light_eV": {"HSE06": 4.0, "DD-r²SCAN": 4.89, "HISS": 4.6, "r²SCAN": 3.93}, "its_width_at_0_K_eV": {"HSE06": 0.71, "DD-r²SCAN": 0.74, "HISS": 0.74, "r²SCAN": 0.7}, "absorbed_light_that_frees_the_carrier_eV": {"HSE06": 6.52, "DD-r²SCAN": 7.56, "HISS": 7.29}, "doubts_on_the_cross_section": "In HSE06 the capture releases over three times its relaxation energy, where one vibration gives far too little, and other routes usually take over. An attractive centre often captures much faster through its hydrogen-like states.", "direct_multiphonon_cross_section_at_300_K_cm²": {"HSE06": "under 1e-24", "DD-r²SCAN": "under 1e-24", "HISS": "under 1e-24", "r²SCAN": "under 1e-24"}, "in_HSE06": {"coupling_eV_per_u½Å": 0.022, "coupling_taken_at": "P_O(+3)", "Sommerfeld_factor_at_300_K": 40.0}}, "hole_capture": {"reaction": "P_O(+3) + h⁺ → P_O(+4)", "centre": "repulsive", "energy_released_eV": {"HSE06": 1.24, "DD-r²SCAN": 2.37, "HISS": 1.83, "r²SCAN": 0.51}, "barrier_on_the_curves_eV": {"HSE06": 0.0, "DD-r²SCAN": 0.24, "HISS": 0.06, "r²SCAN": 0.1}, "Marcus's_barrier_eV": {"HSE06": 0.0, "DD-r²SCAN": 0.2, "HISS": 0.04, "r²SCAN": 0.1}, "emitted_light_eV": {"DD-r²SCAN": 1.07, "HISS": 0.52}, "its_width_at_0_K_eV": {"DD-r²SCAN": 0.69}, "absorbed_light_that_frees_the_carrier_eV": {"HSE06": 2.54, "DD-r²SCAN": 3.74, "HISS": 3.21, "r²SCAN": 1.76}, "doubts_on_the_cross_section": "A point charge overstates the repulsion of so heavy or weakly screened a carrier.", "direct_multiphonon_cross_section_at_300_K_cm²": {"HSE06": 2.3e-23, "DD-r²SCAN": "under 1e-24", "HISS": 7.8e-24, "r²SCAN": "under 1e-24"}, "in_HSE06": {"coupling_eV_per_u½Å": 0.0095, "coupling_taken_at": "P_O(+4)", "Sommerfeld_factor_at_300_K": 4.9e-08, "coefficient_at_300_K_cm³_per_s": 1.8e-16, "cross_section_cm²": {"150 K": "under 1e-24", "450 K": 2.2e-22}, "its_activation_energy_near_300_K_eV": 0.16}}, "agreement_between_methods": {"the_level_lies": {"in the gap's lower half": "HSE06, DD-r²SCAN, HISS and r²SCAN"}, "the_lower_barrier_on_the_curves_is": {"the hole's": "HSE06, DD-r²SCAN, HISS and r²SCAN"}, "the_electron's_capture_is": {"inverted": "HSE06, DD-r²SCAN, HISS and r²SCAN"}, "the_hole's_capture_is": {"inverted": "HSE06, DD-r²SCAN and HISS", "not inverted": "r²SCAN"}, "range_of_λ_among_the_hybrids_as_percent_of_its_mean": 7}, "atoms_in_HSE06": {"orbital_that_takes_the_carrier": "By Löwdin's projections at x = 0.5 and one k-point, which can make like atoms differ, it has 58% on P1 (mostly p), 8% on O2 (mostly p), 8% on O1 (mostly p) and 6% on O7 (mostly p), and 1% on the half of the atoms that is furthest from the defect.", "bonds_and_near_distances_that_change_most_Å_from_+4_to_+3": ["O7–Mg9 2.186 → 2.082", "O7–Mg8 2.181 → 2.080", "Mg1–O6 2.177 → 2.272", "Mg1–P1 2.297 → 2.208", "O1–P1 1.593 → 1.676", "O2–P1 1.593 → 1.675"], "columns": "atom | place at x = 0, in Å from the defect's middle | move to x = 1, in Å | moments at x = 0 and 1, in μB | Bader charges likewise", "nearest_atoms": ["P1 | 0.59 0.18 0.59 | -0.06 0.04 -0.06 | 0.46 0.00 | 1.33 0.62", "Mg1 | -0.69 -1.24 -0.69 | 0.03 0.03 0.03 | 0.07 0.00 | 1.67 1.66", "O1 | 2.03 -0.39 0.21 | 0.04 0.04 0.01 | 0.09 0.00 | -1.65 -1.65", "O2 | 0.21 -0.39 2.03 | 0.01 0.04 0.04 | 0.09 0.00 | -1.65 -1.65", "O3 | 0.07 -2.75 0.07 | -0.02 -0.03 -0.02 | 0.02 0.00 | -1.70 -1.71", "O4 | 0.07 -0.50 -2.21 | -0.03 -0.04 -0.05 | 0.03 0.00 | -1.70 -1.71", "O5 | -2.22 -0.50 0.06 | -0.05 -0.04 -0.03 | 0.03 0.00 | -1.70 -1.71", "O6 | -1.94 -2.50 -1.94 | -0.03 -0.03 -0.03 | 0.00 0.00 | -1.73 -1.73", "Mg2 | 0.05 1.57 -2.24 | 0.00 -0.02 0.01 | 0.00 0.00 | 1.73 1.73", "Mg3 | -2.24 1.57 0.04 | 0.01 -0.03 0.00 | 0.00 0.00 | 1.73 1.73", "Mg4 | 0.05 3.87 0.04 | 0.01 -0.04 0.01 | 0.01 0.00 | 1.73 1.73", "Mg5 | 0.04 1.79 2.40 | 0.06 -0.03 -0.03 | 0.03 0.00 | 1.72 1.72", "Mg6 | -2.27 -0.42 -2.26 | 0.01 -0.03 0.00 | 0.00 0.00 | 1.72 1.72", "Mg7 | 2.41 1.79 0.04 | -0.03 -0.03 0.06 | 0.03 0.00 | 1.72 1.72", "O7 | 2.13 1.58 2.13 | 0.10 0.05 0.10 | 0.07 0.00 | -1.67 -1.71", "Mg8 | 2.16 1.59 4.31 | 0.02 0.01 0.00 | 0.00 0.00 | 1.74 1.74", "Mg9 | 4.32 1.59 2.18 | 0.00 0.01 0.02 | 0.00 0.00 | 1.74 1.74"]}, "curves_in_HSE06": {"columns": "x | Q in u½Å | the cell's energy in eV above its own minimum, of P_O(+4) | of P_O(+3). Brackets mark a point that the curve leaves out, as one charge's electrons are changing their state there or before it, and a dash one that wasn't obtained.", "points": ["-1.74 | -2.49 | 2.600 | 6.533", "-1.28 | -1.84 | 1.403 | 4.584", "-0.84 | -1.21 | 0.604 | 3.007", "-0.41 | -0.60 | 0.144 | 1.765", "0.00 | 0.00 | 0.000 | 0.880", "0.25 | 0.36 | 0.051 | 0.493", "0.50 | 0.72 | 0.203 | 0.219", "0.75 | 1.08 | 0.453 | 0.054", "1.00 | 1.44 | 0.798 | 0.000", "1.40 | 2.01 | 1.538 | 0.139", "1.83 | 2.63 | 2.580 | 0.598", "2.28 | 3.27 | (3.731) | 1.398", "2.75 | 3.95 | – | 2.597"]}, "repeats": {"HSE06_in_78_sites_at_one_k_point": {"level_above_valence_band_eV": 1.17, "distance_u½Å": 1.28, "relaxation_energies_eV": [1.22, 1.29], "barriers_eV": {"electron": "over 2.5", "hole": 0.0}, "sum_of_that_cell's_own_two_relaxation_energies_at_those_structures_eV": {"HSE06 in our DFT code": 1.445, "HSE06 in VASP 6.6.1, at 600 eV": 1.443, "the RPA on HSE06's orbitals, in our DFT code, for which one k-point is rough, above all in a narrow gap": 1.484}}, "HSE06_in_350_sites_at_one_k_point": {"level_above_valence_band_eV": 1.29, "distance_u½Å": 1.56, "relaxation_energies_eV": [1.21, 1.3], "barriers_eV": {"electron": "over 2.5", "hole": 0.0}, "cross_sections_at_300_K_cm²": {"electron": "under 1e-24", "hole": 1.5e-23}}}, "host_crystal": {"primitive_cell_Å": ["2.1019 -2.1019 0.0000", "-2.1019 0.0000 -2.1019", "2.1019 2.1019 0.0000"], "supercell_matrix": [[1, 4, 5], [-1, -2, 3], [3, -2, -1]], "nearest_image_Å": 12.6, "means_over_directions_in_r²SCAN": {"optical_permittivity": 3.01, "static_permittivity": 9.8, "mean_longitudinal_optical_phonon_meV": 89}, "masses_of_one_band_and_valley_in_HSE06": {"electron": {"density_of_states": 0.36, "harmonic_mean": 0.36}, "hole": {"density_of_states": 2.3, "harmonic_mean": 0.86}}}, "notes_on_the_results": {"notes_with_values_in_HSE06_unless_they_name_another_method": ["In P_O(+4), P has left its site.", "P_O(+4) is never the lowest charge (a negative U), by at least 0.43 eV: +5 and +3 are equal at 1.66 eV from the valence band's edge.", "In P_O(+3), P has left its site.", "In HSE06, DD-r²SCAN, HISS and r²SCAN the charge correction of P_O(+4) is large or fits poorly, so the level is less sure."]}, "run_times": ["HSE06 relaxation and search for lower electronic states in our DFT code, 3 runs (160 atoms): 16 to 20 s each on one H200.", "HSE06 in our DFT code: both charges' relaxations, the points of both curves, and the searches for lower electronic states, 3 runs (78 to 350 atoms): 66 to 431 s each on one H200.", "HSE06 relaxation of the perfect supercell, and band edges in the primitive cell, in our DFT code (160 atoms): 14 s on one H200.", "HSE06 electron–phonon couplings with the band edges in our DFT code, 2 runs (160 to 350 atoms): 106 to 484 s each on one H200.", "DD-r²SCAN in our DFT code: both charges' relaxations, the points of both curves, and the searches for lower electronic states (160 atoms): 186 s on one H200.", "DD-r²SCAN relaxation of the perfect supercell, and band edges in the primitive cell, in our DFT code (160 atoms): 20 s on one H200.", "HISS in our DFT code: both charges' relaxations, the points of both curves, and the searches for lower electronic states (160 atoms): 173 s on one H200.", "HISS relaxation of the perfect supercell, and band edges in the primitive cell, in our DFT code (160 atoms): 35 s on one H200.", "r²SCAN in our DFT code: both charges' relaxations, the points of both curves, and the searches for lower electronic states (160 atoms): 517 s on 32 vCPUs (AMD EPYC).", "r²SCAN relaxation of the perfect supercell, and band edges in the primitive cell, in our DFT code (160 atoms): 13 s on 32 vCPUs (AMD EPYC).", "HSE06 relaxation of the perfect supercell, and band edges in the primitive cell, in our DFT code, 2 runs (78 to 350 atoms): 12 to 18 s each on one H100.", "two points in the RPA on HSE06's orbitals in our DFT code, in the small cell, 2 runs (78 atoms): 75 to 123 s each on one H200."]}